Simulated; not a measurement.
{"formula": "K2Tl2PtO6", "space_group": "C2/m", "property": "effective masses", "method": {"name": "r²SCAN without spin–orbit coupling or phonons, as the bare bands' conductivity masses, averaged over each edge's carriers at 300 K", "program": "The DFT code and BoltzTraP2 26.3.1", "known_error": "In our tests against HSE06 with spin–orbit coupling, r²SCAN's mean masses were 8% off for the electrons of 12 semiconductors and 13% off for the holes of nine, which were mostly too light."}, "notes": ["A carrier's mass is the harmonic mean over directions.", "The distance to the next band is the least at one k-point, among the states within 0.1 eV of the edge.", "Spin–orbit coupling on its heavy atoms can change the masses markedly.", "Coordinates of k are in the reciprocal axes of the conventional cell.", "The remaining notes are on the crystal's structure and ground state.", "In our tests on compounds of Rh, Ir, Pd, Pt or Au with oxygen or a halogen, the gap in r²SCAN was typically 30 to 50% narrower than HSE06's, which may itself be too wide."], "values": {"electron_mass_mₑ": 0.66, "electron_masses_by_direction_mₑ": {"at 3° from [10−1]": 0.63, "along b": 0.67, "at 3° from [101]": 0.68}, "electron_density_of_states_mass_mₑ": 0.64, "effective_density_of_conduction_states_at_300_K_per_cm3": 1.3e+19, "conduction_bottom_at": "Γ", "distance_to_the_next_conduction_band_eV": 1.79, "hole_mass_mₑ": 2.7, "hole_masses_by_direction_mₑ": {"along b": 1.4, "at 4° from a": 3.2, "at 4° from the normal to the ab plane": 12}, "hole_density_of_states_mass_mₑ": 4.8, "effective_density_of_valence_states_at_300_K_per_cm3": 2.6e+20, "valence_top_at": "zone-boundary point k = (0, 1, 0.5)", "distance_to_the_next_valence_band_eV": 0.02}, "structure": {"cell": {"a": 5.843, "b": 9.894, "c": 6.423, "beta": 107.74}, "sites": [["K", "4g", 0, 0.1696, 0], ["Tl", "4h", 0, 0.3353, 0.5], ["Pt", "2c", 0, 0, 0.5], ["O", "4i", 0.232, 0, 0.3236], ["O", "8j", 0.206, 0.1491, 0.6782]], "relaxed_in": "r²SCAN", "starting_structure": "a calculated one from the Alexandria database"}, "ground_state": {"method": "r²SCAN", "program": "dft", "energy_above_hull_meV_per_atom": 0, "magnetic_order": "none"}, "run_times": {"this_property": ["r²SCAN single point with band energies (11 atoms, 60 k-points, bands at 88 k-points): 37 s on 4 vCPUs (Intel Xeon).", "r²SCAN single point with band energies, 4 runs (11 atoms, 60 k-points): from 5 s to 24 s (both of those: bands at 320 k-points) on 16 vCPUs, summing to 47 s.", "BoltzTraP2, band interpolation and Boltzmann transport (11 atoms, 3 bands, 605 irreducible k-points): 7 s on 4 vCPUs (AMD EPYC).", "Together these used 15 vCPU-minutes."]}}